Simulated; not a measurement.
{"formula": "In", "space_group": "I4_1/acd", "property": "orbital make-up of the electronic states", "method": {"name": "r²SCAN, with Löwdin's projections of the states", "program": "our DFT code", "known_error": "In our tests on 61 crystals, our DFT code and VASP agreed within 0.05 eV on a centre and 1 point on a share nine times in ten, but another choice of orbitals often changes a share by 10 to 60% of itself, and typically moves a centre by 0.1 eV, or by 0.3 for an early metal's d and 0.7 for a metal's p."}, "notes": ["Our DFT code projects the states on free atoms' orbitals, made orthogonal by Löwdin's method, and our own script averages over energy, so counts and shares are approximate.", "A shell's centre is the mean energy of the middle 80% of its filled states, over all its element's atoms, and its marks are the means around their 10% and 90% points. Its count includes its share of the bonds, so a formally empty shell has one too.", "Energies are from the Fermi level, and states are counted down to −17 eV. A shell may have gaps between its marks, so its centre is a mean and needn't be a level. Weight in a distant band can pull a mark far out, and the centre too.", "Densities of states are of both spins, and are converged to about 5%, except beside narrow peaks and in dips. Those at the Fermi level are averaged over about 0.1 eV, so beside a steep edge they take in its tail.", "The rest of the states lies in shells that aren't named, such as most elements' outer s, or in no orbital, as between the atoms.", "These states are calculated without spin–orbit coupling, which would split In 5p."], "caution": "The crystal's structure or ground state is in some doubt; see the notes after the results.", "structure": {"origin_choice": 2, "cell": {"a": 6.101, "c": 11.726}, "sites": [["In", "16f", 0.1849, 0.4349, 0.125]], "relaxed_in": "r²SCAN", "starting_structure": "a calculated one from the Alexandria database"}, "values": {"filled_shells": {"In 5s": {"electrons_per_atom": 1.2, "centre_eV": -4.91, "lower_mark_eV": -8.4, "upper_mark_eV": -1.3}, "In 5p": {"electrons_per_atom": 1.8, "centre_eV": -3.27, "lower_mark_eV": -7.6, "upper_mark_eV": -0.5}}, "states_at_the_fermi_level_per_eV_per_atom": 0.45, "mean_states_per_eV_per_atom_in_ranges_from_the_fermi_level": {"−1.5 to 0 eV": 0.46, "−0.3 to 0 eV": 0.44, "0 to 0.3 eV": 0.46, "0 to 1.5 eV": 0.46}, "shares_at_the_fermi_level_percent": {"In 5p": 77, "In 5s": 21, "the rest": 2}, "states_at_the_fermi_level_per_eV_per_atom_of_its_element": {"In 5s": 0.094, "In 5p": 0.34}}, "ground_state": {"method": "r²SCAN", "program": "our DFT code", "energy_above_hull_meV_per_atom": 27, "magnetic_order": "none"}, "notes_on_the_results": {"notes": ["Within 1.5 eV of the Fermi level the density of states, per eV and atom and averaged over about 0.1 eV, is highest (0.52) at +0.50 eV. Within 1.5 eV of the Fermi level it is lowest (0.40) at −0.05 eV.", "The remaining notes are on the crystal's structure and ground state.", "Another structure of this formula, a measured one (COD 2100456) in space group I4/mmm, lies 27 meV per atom below the crystal."]}, "run_times": {"this_property": ["Our DFT code, r²SCAN single point with density of states (8 atoms, 7×7×7 k-mesh, 12×12×12 k-mesh for the density of states): 8 s on 16 vCPUs (AMD EPYC)."]}}